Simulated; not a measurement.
{"formula": "Rb2NaAlP2", "space_group": "Ibam", "property": "refractive index and optical absorption", "method": {"name": "r²SCAN+rVV10 by independent particles, moved to HSE06's gap, without excitons, local fields, phonons or spin–orbit coupling", "program": "dft", "known_error": "In our tests on 54 crystals with direct gaps over 1.2 eV, it missed the refractive index measured below the gap by 3% on average, while Abbe numbers were about a quarter too high, and absorption near the edge was often only half the measured."}, "notes": ["The onsets share the error of HSE06's gap. In our tests on 150 semiconductors to which it gave 1 to 4 eV, HSE06 missed the measured gap by 0.3 eV on average, and was up to about 1 eV too narrow in ionic ones.", "The remaining notes are on the crystal's structure and ground state.", "The gap in r²SCAN+rVV10 is typically 20 to 30% too narrow, by our tests."], "structure": {"cell": {"a": 6.639, "b": 15.108, "c": 6.325}, "sites": [["Rb", "8j", 0.23, 0.1763, 0], ["Na", "4a", 0, 0, 0.25], ["Al", "4b", 0.5, 0, 0.25], ["P", "8j", 0.198, 0.413, 0]], "relaxed_in": "r²SCAN+rVV10", "starting_structure": "a calculated one, made by putting other elements into a structure from the Materials Project or the Crystallography Open Database and relaxing it with the learned potential PET-OMat"}, "values": {"refractive_index_at_long_wavelengths": 2.4, "electronic_permittivity": 5.74, "refractive_index_at_589_nm": 2.64, "refractive_index_at_589_nm_by_polarisation": {"along a": 2.61, "along b": 2.6, "along c": 2.7}, "birefringence_at_long_wavelengths": 0.078, "birefringence_at_589_nm": 0.098, "abbe_number": null, "onset_of_direct_absorption_at_1_per_μm_eV": 2.64, "onset_above_band_gap_eV": 0.33, "onset_of_direct_absorption_at_10_per_μm_eV": 2.98, "direct_absorption_at_589_nm_per_μm": 0, "efficiency_of_an_ideal_solar_cell_0.5_μm_thick_by_direct_absorption_percent": 8.3}, "ground_state": {"method": "r²SCAN+rVV10", "program": "dft", "energy_above_hull_meV_per_atom": 0, "magnetic_order": "none"}, "notes_on_the_results": {"notes": ["Every transition is moved up by 0.31 eV, which makes the least direct gap 2.59 eV, as in HSE06. The band gap in HSE06 is 2.31 eV, and without phonons nothing is absorbed between the two.", "The transition across r²SCAN+rVV10's least direct gap, at Γ, is allowed: its Kane energy 2|p|²/m is 5.17 eV, as a mean over polarisations (7.9 along a, 0.00 along b and 7.6 along c). That is summed over the 3 transitions within about 0.03 eV of the lowest.", "Some polarisation reaches 1 per μm at 2.60 eV, and at 2.83 eV all of them do, a spread of 0.23 eV. By axis, it is first reached at 2.60 eV along a, 2.83 eV along b and 2.64 eV along c.", "Up to 10 eV, the mean ε₂, smoothed by 0.1 eV, has peaks of 6.6 at 3.7 eV and 11 at 5.5 eV.", "The mean index rises by 0.2803 from 656 to 486 nm, for an Abbe number of 5.9, which doesn't count, since the crystal absorbs at or near those wavelengths.", "Sunlight (AM1.5G) offers 8.9 mA/cm² above the band gap of 2.31 eV, of which a film 500 nm thick on a mirror, with no reflection at its front, absorbs 4.6 by direct transitions. With only the radiative loss of a perfect absorber with that gap, a film's efficiency would be 8.3%."]}, "run_times": {"this_property": ["HSE06 single point with band energies (12 atoms, 32 k-points, bands at 10 k-points): 18 s on 16 vCPUs (AMD EPYC).", "r²SCAN+rVV10 single point with independent-particle optics (12 atoms, 72 k-points, 36-point k-mesh for the optics, 98 bands, k·p interpolation between the k-points): 41 s on 4 vCPUs (AMD EPYC).", "r²SCAN+rVV10 single point with independent-particle optics (12 atoms, 72 k-points, 1 k-point for the optics, 22 empty bands): 30 s on 4 vCPUs (Intel Xeon).", "Together these used 9.5 vCPU-minutes."]}}